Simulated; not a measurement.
{"formula": "ZnAlSbTe", "space_group": "R3m", "property": "point defect", "of": {"defect": "Sb vacancy"}, "method": {"name": "DD-RSH-CAM supercell at one k-point, with the atoms held where r²SCAN+rVV10 left them after a search in PBEsol, and corrected for its size", "program": "VASP 6.6.1, with our DFT code for the band gap and the permittivities, and pydefect 0.10.1 for the correction", "known_error": "Seven anion vacancies' levels were 0.2 eV from measured ones on average."}, "notes": ["Charges from +3 to −3 were calculated, in a supercell of 48 atoms whose images lie 11.5 Å apart. There, at one mean-value k-point, away from Γ, VASP relaxed 20 defect structures with PBEsol, and then, with r²SCAN+rVV10, the best at each charge that the defect held. A relaxation stops, often at its first step in the second functional, once it is predicted to gain under 4 meV more in the first or 8 meV in the second, and that gain is counted. One that runs out of steps may have up to 50 meV left. The size correction (after Kumagai and Oba) uses a static permittivity of 11.0 to 11.2 by axis.", "VASP then ran DD-RSH-CAM on seven of the defect's structures and on the perfect cell, with the atoms held. Those are the states that were stable in r²SCAN or might become so, and the hybrid hasn't tested any other charge. The valence-band top is the perfect cell's highest level, moved by r²SCAN's step from its k-point to the true top, and the gap of 2.3 eV is DD-RSH-CAM's by our DFT code. These values leave out spin–orbit coupling, which narrows the ground state's gap by 0.22 eV. DD-RSH-CAM's share of exact exchange falls from 100% at short range to 11% at long range, which is the inverse of the crystal's electronic permittivity, and is half way between at 0.4 Å.", "Only the nearest neighbours are listed, so longer bonds may be left out.", "The remaining notes are on the crystal's structure and ground state.", "The gap in r²SCAN+rVV10 is typically 20 to 30% too narrow, by our tests.", "With spin–orbit coupling a gap in r²SCAN+rVV10 is usually too narrow, so it needn't be nearer the real one than the gap without."], "caution": "Some of these results are doubtful; see the notes after them.", "structure": {"cell": {"a": 4.33, "c": 21.197}, "sites": [["Zn", "3a", 0, 0, 0], ["Al", "3a", 0, 0, 0.4969], ["Sb", "3a", 0, 0, 0.1229], ["Te", "3a", 0, 0, 0.6225]], "relaxed_in": "r²SCAN+rVV10", "starting_structure": "a calculated one from the Alexandria database"}, "values": {"host_band_gap_eV": 2.28, "stable_charges": [3, 1, -1, -3], "further_charges_may_be_stable": true, "transition_levels": [{"charges": "+3/+1", "above_valence_band_eV": 0.37, "below_conduction_band_eV": 1.91}, {"charges": "+1/-1", "above_valence_band_eV": 0.99, "below_conduction_band_eV": 1.29}, {"charges": "-1/-3", "above_valence_band_eV": 1.65, "below_conduction_band_eV": 0.63}]}, "ground_state": {"method": "r²SCAN+rVV10", "program": "our DFT code", "energy_above_hull_meV_per_atom": 9, "magnetic_order": "none"}, "notes_on_the_results": {"notes": ["As the Fermi level rises through the gap, the defect's charge goes from +3 to +1, then −1, then −3. (+3/+1) lies 0.37 eV above the valence-band top and 1.91 eV below the conduction-band bottom. It takes more than one electron at once (negative U), and there the charge +2 lies 0.26 eV higher. (+1/−1) lies 0.99 eV above the valence-band top and 1.29 eV below the conduction-band bottom. It takes more than one electron at once, but there the charge 0 lies 0.07 eV higher, so near that a negative U isn't shown. (−1/−3) lies 1.65 eV above the valence-band top and 0.63 eV below the conduction-band bottom. It takes more than one electron at once (negative U), and there the charge −2 lies 0.11 eV higher.", "Counting from the valence-band top, the study from r²SCAN+rVV10's energies, in HSE06's gap of 2.1 eV, has (+3/+1) at 0.01 eV; (+1/0) at 0.67 eV; (0/−1) at 0.77 eV; (−1/−3) at 1.34 eV. That puts (+3/+1) 2.04 eV, (+1/0) 1.38 eV, (0/−1) 1.28 eV and (−1/−3) 0.71 eV below HSE06's conduction-band bottom.", "At a charge of +3, its nearest Zn (at first 2.60 Å away) moves about 0.7 Å outwards, and its 3 nearest Al (at first 2.64 Å away) move about 0.6 Å outwards. At a charge of +1, its nearest Zn (at first 2.60 Å away) moves about 0.7 Å outwards, and its 3 nearest Al (at first 2.64 Å away) move by up to 0.6 Å outwards and 0.6 Å inwards. At a charge of −1, one Al atom nearby moves 1.2 Å towards the site, and then has 2 Al at 2.78 Å, 1 Te at 2.81 Å and 2 Sb at 3.01 Å. At a charge of −3, one Al atom nearby moves 1.9 Å towards the site, and then has 1 Zn at 2.47 Å and 2 Al at 2.62 Å.", "The study in r²SCAN has these doubts, which the hybrid hasn't tested. With the Fermi level at the valence-band top, Te on Sb's site and a distant vacancy of Te together cost 1.3 eV less, so there this vacancy may turn into such a pair."]}, "run_times": {"this_property": ["Our DFT code, r²SCAN DFPT permittivity and Born charges with their ground state (4 atoms, 196 k-points, further k-points of its own for the field's response): 53 s on 4 vCPUs (AMD EPYC 9R45).", "Our DFT code, RPA@r²SCAN dielectric matrix at one q-point with its ground state (4 atoms, 4 k-points, 1,030 empty bands, 150 eV screening cutoff): 4 s on 16 vCPUs (AMD EPYC).", "Our DFT code, DD-RSH-CAM single point (4 atoms, 108 k-points): 11 s on 16 vCPUs (AMD EPYC).", "Our DFT code, r²SCAN single point, 2 runs (4 atoms): 4 s (108 k-points) and 7 s (392 k-points) on 4 vCPUs (Intel Xeon 6975P-C).", "Our DFT code, r²SCAN single point with band energies, 3 runs (4 atoms): from 6 s (196 k-points, bands at 4 k-points) to 7 s (108 k-points, bands at 9 k-points) on 4 vCPUs, summing to 20 s.", "Our DFT code, HSE06 single point (4 atoms, 108 k-points): 27 s on 16 vCPUs (AMD EPYC).", "Our DFT code, r²SCAN DFPT Γ-point phonons, permittivity and Born charges with their ground state (4 atoms, 196 k-points, further k-points of its own for the field's response): 30 s on 16 vCPUs (AMD EPYC).", "pydefect, finite-size charge corrections, 29 runs: 2 to 3 s each on 4 vCPUs, summing to 59 s.", "Its runs, timed or not, include those on the perfect crystal, and the semilocal search for the defect's structures."]}}